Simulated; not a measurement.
{"formula": "NbNi15Cu4", "space_group": "P4/mmm", "property": "plasma frequency and Fermi velocity", "method": {"name": "r²SCAN", "program": "The DFT code and BoltzTraP2 26.3.1", "known_error": "In our tests on 28 metals, its plasma frequencies missed the measured ones by 13% in the median and were mostly too high, most of all in the magnets Fe and FeSn, at 1.7 and 2.6 times the measured."}, "notes": ["BoltzTraP2 interpolated the bands from 1600 irreducible k-points. The sums over the Fermi surface are at 300 K, without spin–orbit coupling. The plasma frequency is Drude's, unscreened. All electrons are taken to have one mean free path λ, which isn't calculated. Correlations that make electrons heavier are left out.", "These are the figures of the magnetic order that is given, and can change much with that order.", "The remaining notes are on the crystal's structure and ground state.", "r²SCAN can give a metal moments that are too large, or that the real one lacks, and can choose the wrong order."], "caution": "The crystal's structure or ground state is in some doubt; see the notes after the results.", "values": {"plasma_frequency_eV": 3.16, "rms_fermi_velocity_1e5_m_per_s": 2.4, "resistivity_times_mean_free_path_1e-16_ohm_m2": 14.9, "lowest_plasma_frequency_eV": 2.29, "highest_plasma_frequency_eV": 3.51, "resistivity_times_mean_free_path_along_best_axis_1e-16_ohm_m2": 12.6, "resistivity_times_mean_free_path_along_worst_axis_1e-16_ohm_m2": 24.1, "spin_polarisation_of_current_percent": 27}, "structure": {"cell": {"a": 3.546, "c": 17.453}, "sites": [["Nb", "1a", 0, 0, 0], ["Ni", "1c", 0.5, 0.5, 0], ["Ni", "2e", 0, 0.5, 0.5], ["Ni", "2h", 0.5, 0.5, 0.2048], ["Ni", "2h", 0.5, 0.5, 0.4018], ["Ni", "4i", 0, 0.5, 0.1054], ["Ni", "4i", 0, 0.5, 0.3034], ["Cu", "2g", 0, 0, 0.2057], ["Cu", "2g", 0, 0, 0.4017]], "relaxed_in": "r²SCAN", "starting_structure": "a calculated one from the Alexandria database"}, "ground_state": {"method": "r²SCAN", "program": "dft", "energy_above_hull_meV_per_atom": 47, "magnetic_order": "ferromagnetic", "kind_of_order_is_decided_in_this_method": false}, "notes_on_the_results": {"notes": ["The plasma frequency is 3.51 eV in the ab plane and 2.29 along c, with a root mean square of 3.16.", "The resistivity times λ is 12.6 × 10⁻¹⁶ Ω m² in the ab plane and 24.1 along c, with a harmonic mean of 14.9.", "The mean plasma frequency is 2.52 eV for the majority spin and 1.90 eV for the minority spin, which add in squares. In these sums the two spins have 0.16 and 0.56 states per eV and atom, with root-mean-square velocities of 4.08 and 1.64 × 10⁵ m/s. With one relaxation time, the current's spin polarisation is 27%, in favour of the majority spin.", "The remaining notes are on the crystal's structure and ground state.", "The magnetic order is undecided, since the lowest states are too close to rank with confidence."]}, "run_times": {"this_property": ["r²SCAN single point with band energies, 24 runs (20 atoms, 968 k-points, spin-polarised): from 62 s (bands at 200 k-points) to 4.1 min (bands at 160 k-points) on 16 vCPUs, summing to 57 min.", "BoltzTraP2, band interpolation and Boltzmann transport, 5 runs (20 atoms): from 8 s (39 bands, 45 irreducible k-points) to 35 s (40 bands, 1,600 irreducible k-points) on 4 vCPUs (AMD EPYC), summing to 80 s.", "Together these used 15 vCPU-hours."]}}